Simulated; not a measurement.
{"formula": "Cd4Al6O12Te", "space_group": "I-43m", "property": "band gap under pressure", "method": {"name": "r²SCAN, from cells of slightly less and more volume with the shape and atoms relaxed, at 0 K", "program": "dft", "known_error": "In our tests of r²SCAN on nine mostly stiff crystals without moments, the gap's dE/d ln V was on average 1.0 eV from the measured one and its dE/dP 7 meV per GPa, though a soft crystal's error per GPa can be many times that."}, "notes": ["The slopes leave out spin–orbit coupling, which can change them.", "The remaining notes are on the crystal's structure and ground state.", "The gap in r²SCAN is typically 20 to 30% too narrow, by our tests.", "With spin–orbit coupling a gap in r²SCAN is usually too narrow, so it needn't be nearer the real one than the gap without."], "values": {"gap_slope_with_pressure_meV_per_GPa": 51.7, "gap_slope_with_log_volume_eV": -5.54, "least_direct_gap_slope_with_log_volume_eV": -5.68, "hydrostatic_bulk_modulus_GPa": 107}, "structure": {"cell": {"a": 8.977}, "sites": [["Cd", "8c", 0.1799, 0.1799, 0.1799], ["Al", "12d", 0.25, 0.5, 0], ["O", "24g", 0.1436, 0.1436, 0.4207], ["Te", "2a", 0, 0, 0]], "relaxed_in": "r²SCAN", "starting_structure": "a calculated one from the Materials Project"}, "ground_state": {"method": "r²SCAN", "program": "dft", "energy_above_hull_meV_per_atom": 0, "band_gap_eV": 3.13, "band_gap_with_spin_orbit_eV": 3.01, "magnetic_order": "none"}, "notes_on_the_results": {"notes": ["With 2% less and more volume (steps of 0.02 in ln V), and the shape and atoms relaxed, the pressure changes by +2.24 and −2.04 GPa, which is a bulk modulus of 107 GPa.", "The r²SCAN gap changes by +108 meV when squeezed and by −114 meV when stretched, so dE/d ln V is −5.54 eV and dE/dP is 51.7 meV per GPa.", "The least direct gap changes by +111 meV when squeezed and by −116 meV when stretched, so its dE/d ln V is −5.68 eV and its dE/dP is 53.0 meV per GPa."]}, "run_times": {"this_property": ["r²SCAN relaxation in a fixed cell, 3 runs (23 atoms, 5×5×5 k-mesh): from 9 s (1 step) to 14 s (4 steps) on 16 vCPUs (AMD EPYC), summing to 36 s.", "r²SCAN single point with band energies, 3 runs (23 atoms, 3×3×3 k-mesh, bands at 10 k-points): 14 to 18 s each on 4 vCPUs (AMD EPYC), summing to 47 s.", "Together these used 13 vCPU-minutes."]}}